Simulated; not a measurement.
{"formula": "LiPuCl5", "space_group": "C2/c", "property": "band gap", "method": {"name": "HSE06, without phonons or spin–orbit coupling", "program": "dft", "known_error": "We have no test on such magnets, and in our tests on four magnetic dioxides of actinides HSE06 missed the measured gap by 0.3 eV on average."}, "notes": ["Spin–orbit coupling, which is left out, splits a partly filled f shell, and may change this gap markedly.", "Coordinates of k are in the reciprocal axes of the conventional cell.", "The remaining notes are on the crystal's structure and ground state.", "A partly filled 5f shell has several states in r²SCAN, and a calculation can end in one that is up to 0.1 eV per atom above the lowest, with another gap and another ranking of the magnetic orders.", "r²SCAN puts the filled 5f levels of plutonium too high and the empty ones too low, so the real gap may be much wider than r²SCAN's, as it was by 1.5 to 2 eV in our tests of three dioxides.", "r²SCAN+rVV10 can choose the wrong magnetic order, or give one to a crystal that really has none."], "caution": "The crystal's structure or ground state is in some doubt; see the notes after the results.", "structure": {"cell": {"a": 10.284, "b": 8.85, "c": 9.936, "beta": 117.7}, "sites": [["Li", "4e", 0, 0.1457, 0.25], ["Pu", "4c", 0.25, 0.25, 0], ["Cl", "4e", 0, 0.6828, 0.25], ["Cl", "8f", 0.1144, 0.3154, 0.1532], ["Cl", "8f", 0.1661, -0.0262, 0.9773]], "relaxed_in": "r²SCAN+rVV10", "starting_structure": "a calculated one from the Alexandria database"}, "values": {"band_gap_eV": 2.63, "gap_type": "direct", "valence_top_at": "zone-boundary point k = (1, 0, 0)", "conduction_bottom_at": "zone-boundary point k = (1, 0, 0)", "least_direct_gap_eV": 2.63, "band_gap_with_spin_orbit_eV": null}, "ground_state": {"method": "r²SCAN+rVV10", "program": "dft", "energy_above_hull_meV_per_atom": 70, "band_gap_eV": 1.05, "band_gap_with_spin_orbit_eV": 0.97, "magnetic_order": "ferromagnetic", "kind_of_order_is_decided_in_this_method": false}, "notes_on_the_results": {"notes": ["Both edges belong to the majority spin.", "The valence bands are as high at Γ, to within 0.01 eV.", "HSE06 with spin–orbit coupling isn't set up here for magnets. The change that the coupling makes in r²SCAN+rVV10 would leave a gap of 2.55 eV, but what it does to this partly filled shell there needn't hold in HSE06.", "The remaining notes are on the crystal's structure and ground state.", "The ground state's moments on plutonium are the spins alone, without the orbital moments that spin–orbit coupling brings. The real moments on plutonium, and their order, may be quite different, or they may vanish.", "The magnetic order is undecided, since the lowest states are too close to rank with confidence.", "The gap depends on the order: in r²SCAN+rVV10 and on the same k-points, another state, with opposed spins and no net moment, has a gap that is 0.08 eV wider."]}, "run_times": {"this_property": ["HSE06 single point with band energies, 2 runs (14 atoms, 18 k-points, bands at 4 k-points, spin-polarised): 5.6 to 6.7 min each on 16 vCPUs (AMD EPYC).", "PBEsol+U single point, 2 runs (14 atoms, 9 k-points, spin-polarised): 11 to 26 s each on 4 vCPUs (AMD EPYC).", "PBEsol+U search for the lowest filling of the orbitals (14 atoms, 9 k-points, spin-polarised, light settings): 47 s on 4 vCPUs (AMD EPYC).", "Together these used 3.4 vCPU-hours."]}}